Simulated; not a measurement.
{"formula": "GaAs", "crystal": "GaAs", "space_group": "F-43m", "property": "how much a point defect lowers the lattice thermal conductivity", "of": {"defect": "Sb on Ga's site", "site": "4a (0, 0, 0)", "charge": 0, "unpaired_electrons": 0, "guest's_distance_from_that_site_in_r²SCAN_Å": 0.0, "masses_amu": {"Sb": 121.8, "Ga": 69.7}, "1e20_per_cm3_as_percent_of_the_atoms": 0.23}, "series": ["Defects on Ga's site in GaAs, at a charge of 0, as scatterers of heat", "Sb on Ga's site in GaAs, at each charge, as a scatterer of heat", "Sb on Ga's site in different crystals, at a charge of 0, as a scatterer of heat"], "method": {"programs": "VASP 6.6.1 for the forces, phono3py 4.13 for three-phonon scattering and the Boltzmann equation, FourPhonon 1.3 for four-phonon scattering, and our own scripts for the sum over the three lowest branches, isotope scattering (by Tamura's formula), relaxations, force constants and T-matrix", "steps": ["The defect's spin and starting structure were taken from a separate search of ours in VASP, among several structures. By that search's energies in r²SCAN, set against HSE06's band edges, this is its stable charge for Fermi levels from 1.1 to 1.36 eV above the valence-band top, in a gap of 1.36 eV.", "It was relaxed in r²SCAN in supercells of 64 and 216 sites, and from r²SCAN's structure in HSE06 and in PBEsol in 64, each at that method's own lattice constants. Since one k-point can distort a defect in the small supercell, r²SCAN relaxed it there with 4 symmetric ones, and the force that one alone then leaves was taken out of the other two methods' first relaxations. Its distances and stretching constants are given for the large supercell in r²SCAN, and for the small one in the other two.", "In each of those, force constants were calculated for the guest and its first neighbours, and for any far-moved or spin-bearing atoms and their neighbours, by moves of ±0.02 Å, with symmetry used for equivalent atoms. In r²SCAN's small supercell that was done for the nearest 17 atoms, out to about the second neighbours, and every method takes the outer ones' part from there. HSE06 and PBEsol take the change from the small supercell to the large one from r²SCAN. Further out, to about 11 Å, the change in the force constants comes from the defect's strain and the pure crystal's third-order constants.", "Each phonon's rate of scattering is the T-matrix's, which holds to all orders for one defect in an endless crystal (after Mingo and others, 2010). It's averaged over the defect's orientations, multiplied by the concentration, and added to the phonon's other rates. A rate that is given for a frequency is a weighted mean over the phonons within about 12% of it, each scaled to it as the fourth power (or within about 20% and as the square, for the pure crystal's). So near a sharp resonance it can be far from the rate at that very frequency. Mass and bonds interfere, so their separate parts don't add up to the whole. A resonance here is a frequency at which one scattering channel's phase shift rises through an odd multiple of π/2, where that channel scatters as strongly as it can. It may be sharp or very broad, and is counted only if the shift goes on by at least 0.1π before it falls back. The shifts are found with the crystal's spectrum smoothed over about 0.2% of its highest frequency, so a resonance that needs a sharper feature of that spectrum, such as a flat band's edge, isn't counted. In 200 tests on coarser grids of frequencies and wavevectors, 96% gave the same result within 3%. In the others the lowest resonance moved by up to 60%, or was found on only one grid.", "The pure crystal was relaxed in each method, at 0 K and with no thermal expansion. HSE06's was relaxed in r²SCAN with the hybrid's change in the forces and stress added, as found in a supercell of 64 atoms.", "Its harmonic force constants come from moving each atom by ±0.02 Å, in r²SCAN in a supercell of 216 atoms. HSE06's and PBEsol's are those, plus the method's own difference from r²SCAN in 64 atoms. Each supercell has one k-point, away from Γ, and a cutoff of 420 eV. The host's Ga has its d shell in the PAW core. The dipoles' long-range part has VASP's Born charges in PBEsol, and the electronic permittivity in r²SCAN from our DFT code. It's multiplied by 1.01 in HSE06 and 0.88 in PBEsol, as fitted to their distant force constants.", "Its third- and fourth-order constants were fitted to the forces in small, randomly shaken supercells, in r²SCAN and in PBEsol. HSE06 has no fit of its own. It takes r²SCAN's, with the third order multiplied by 1.03, the ratio of the two methods' cubic forces in one shaken supercell.", "The conductivity is the lattice's alone, with three-phonon, four-phonon and natural isotope scattering, and is a mean over directions unless one is named. Relaxation times were summed over a mesh of 29,791 wavevectors, except in the three lowest branches, which our own script summed over 6,000 distinct ones that crowd towards Γ. There the three- and four-phonon rates are interpolated, with the three-phonon ones near Γ calculated on meshes two and four times as fine. For longer waves than were calculated, both are taken to fall as the square of the frequency. What the full solution of the Boltzmann equation adds to the relaxation times' result was taken from a mesh of 9,261 wavevectors, and the tunnelling between branches was added."], "known_error": "This method missed our pass mark against measurements at 300 K. For 11 impurities that give few free carriers, r²SCAN's added thermal resistivity is typically off by a factor of 1.6, either way, where the mark was 1.5. The worst three are off by 2.5 to 3, and the conductivity itself typically by 22%. Of 21 pairs of their samples that differ clearly, 15 are in the right order. A twelfth impurity gave no result. The change in the force constants is cut off beyond the nearest atoms, in every method alike. Against r²SCAN's own forces for a frozen sound wave, on ten dopants, that put the bonds' part of the scattering off by about 10% in the middle of the acoustic band, and by a typical factor of 1.5 (2.7 at worst) at the lowest frequencies tested, either way. Against published calculations of 12 defects, r²SCAN's added resistivity is within 40% for nine. For three shallow dopants it's about two to four times smaller than theirs, which we haven't explained."}, "results": {"r²SCAN": {"mean_conductivity_at_300_K_W_per_m_K": {"pure": 43.2, "1e17 per cm³": 42.8, "1e18 per cm³": 40.5, "1e19 per cm³": 32.1, "1e20 per cm³": 17.6, "1e21 per cm³": 6.2}, "defects_per_cm3_that_lower_it_by": {"a tenth": 1.9e+18, "half": 5.5e+19}, "with_1e20_defects_per_cm3": {"fall_at_300_K_percent": 59, "added_thermal_resistivity_at_300_K_m_K_per_kW": 34, "conductivity_at_300_K_with_part_of_the_scattering_W_per_m_K": {"the change of mass alone": 35.7, "the change of the bonds alone": 18.3}, "other_conductivities_W_per_m_K": {"at 200 K": {"pure": 70.5, "with_defects": 23.3}, "at 400 K": {"pure": 30.7, "with_defects": 14.3}, "at 600 K": {"pure": 19.0, "with_defects": 10.3}, "with boundaries that limit free paths to 20 nm, at 300 K": {"pure": 7.19, "with_defects": 5.27}, "with boundaries that limit free paths to 100 nm, at 300 K": {"pure": 16.6, "with_defects": 9.18}, "with boundaries that limit free paths to 1000 nm, at 300 K": {"pure": 31.2, "with_defects": 12.7}}, "below_which_half_of_the_heat_is_carried_by_relaxation_times_at_300_K": {"frequency_THz": {"pure": 1.8}, "free_path_nm": {"pure": 190}}, "mean_scattering_rates_of_phonons_at_300_K_per_ns": {"0.5 THz": {"by_their_mass_alone": 0.0064, "in_the_pure_crystal": 2.2}, "1 THz": {"by_their_mass_alone": 0.14, "in_the_pure_crystal": 4.8}, "1.5 THz": {"by_their_mass_alone": 1.6, "in_the_pure_crystal": 9.0}, "2 THz": {"by_their_mass_alone": 16, "in_the_pure_crystal": 30}, "4 THz": {"by_their_mass_alone": 2.5, "in_the_pure_crystal": 85}}}, "lowest_resonance": {"frequency_THz": 1.1}, "the_guest's_neighbours": [{"to": "4 As", "distance_Å": 2.74, "stretching_constant_eV_per_Å2": 4.5}], "Ga's_neighbours_in_the_pure_crystal": [{"to": "4 As", "distance_Å": 2.46, "stretching_constant_eV_per_Å2": 5.9}], "principal_stiffnesses_against_moving_that_atom_alone_eV_per_Å2": {"Sb": [8.4, 8.4, 8.4], "Ga in the pure crystal": [9.6, 9.6, 9.6]}}, "HSE06": {"mean_conductivity_at_300_K_W_per_m_K": {"pure": 46.9, "1e17 per cm³": 46.5, "1e18 per cm³": 43.7, "1e19 per cm³": 34.1, "1e20 per cm³": 18.3, "1e21 per cm³": 6.26}, "defects_per_cm3_that_lower_it_by": {"a tenth": 1.7e+18, "half": 4.8e+19}, "with_1e20_defects_per_cm3": {"fall_at_300_K_percent": 61, "added_thermal_resistivity_at_300_K_m_K_per_kW": 33, "conductivity_at_300_K_with_part_of_the_scattering_W_per_m_K": {"the change of mass alone": 38.5, "the change of the bonds alone": 19.0}, "other_conductivities_W_per_m_K": {"at 200 K": {"pure": 76.5, "with_defects": 24.0}, "at 400 K": {"pure": 33.4, "with_defects": 14.9}, "at 600 K": {"pure": 20.8, "with_defects": 10.8}, "with boundaries that limit free paths to 20 nm, at 300 K": {"pure": 7.42, "with_defects": 5.41}, "with boundaries that limit free paths to 100 nm, at 300 K": {"pure": 17.3, "with_defects": 9.45}, "with boundaries that limit free paths to 1000 nm, at 300 K": {"pure": 33.3, "with_defects": 13.1}}, "below_which_half_of_the_heat_is_carried_by_relaxation_times_at_300_K": {"frequency_THz": {"pure": 1.8}, "free_path_nm": {"pure": 220}}, "mean_scattering_rates_of_phonons_at_300_K_per_ns": {"0.5 THz": {"by_their_mass_alone": 0.0061, "in_the_pure_crystal": 1.9}, "1 THz": {"by_their_mass_alone": 0.13, "in_the_pure_crystal": 4.4}, "1.5 THz": {"by_their_mass_alone": 1.4, "in_the_pure_crystal": 7.9}, "2 THz": {"by_their_mass_alone": 15, "in_the_pure_crystal": 27}, "3 THz": {"in_the_pure_crystal": 50}, "4 THz": {"by_their_mass_alone": 2.3, "in_the_pure_crystal": 70}}}, "lowest_resonance": {"frequency_THz": 1.1}, "the_guest's_neighbours": [{"to": "4 As", "distance_Å": 2.71, "stretching_constant_eV_per_Å2": 5.0}], "Ga's_neighbours_in_the_pure_crystal": [{"to": "4 As", "distance_Å": 2.45, "stretching_constant_eV_per_Å2": 6.1}], "principal_stiffnesses_against_moving_that_atom_alone_eV_per_Å2": {"Sb": [8.8, 8.8, 8.8], "Ga in the pure crystal": [10.0, 10.0, 10.0]}}, "PBEsol": {"mean_conductivity_at_300_K_W_per_m_K": {"pure": 36.9, "1e17 per cm³": 36.7, "1e18 per cm³": 35.0, "1e19 per cm³": 28.1, "1e20 per cm³": 16.5, "1e21 per cm³": 6.62}, "defects_per_cm3_that_lower_it_by": {"a tenth": 2.3e+18, "half": 6.9e+19}, "with_1e20_defects_per_cm3": {"fall_at_300_K_percent": 55, "added_thermal_resistivity_at_300_K_m_K_per_kW": 33, "conductivity_at_300_K_with_part_of_the_scattering_W_per_m_K": {"the change of mass alone": 30.9, "the change of the bonds alone": 17.1}, "other_conductivities_W_per_m_K": {"at 200 K": {"pure": 61.0, "with_defects": 22.6}, "at 400 K": {"pure": 26.2, "with_defects": 13.1}, "at 600 K": {"pure": 16.1, "with_defects": 9.31}, "with boundaries that limit free paths to 20 nm, at 300 K": {"pure": 6.14, "with_defects": 4.63}, "with boundaries that limit free paths to 100 nm, at 300 K": {"pure": 13.6, "with_defects": 7.96}, "with boundaries that limit free paths to 1000 nm, at 300 K": {"pure": 25.8, "with_defects": 11.3}}, "below_which_half_of_the_heat_is_carried_by_relaxation_times_at_300_K": {"frequency_THz": {"pure": 1.6}, "free_path_nm": {"pure": 250}}, "mean_scattering_rates_of_phonons_at_300_K_per_ns": {"0.5 THz": {"by_their_mass_alone": 0.008, "in_the_pure_crystal": 1.9}, "1 THz": {"by_their_mass_alone": 0.2, "in_the_pure_crystal": 5.0}, "1.5 THz": {"by_their_mass_alone": 3.1}, "2 THz": {"by_their_mass_alone": 18, "in_the_pure_crystal": 44}, "3 THz": {"by_their_mass_alone": 10, "in_the_pure_crystal": 70}, "4 THz": {"by_their_mass_alone": 3.4, "in_the_pure_crystal": 130}}}, "lowest_resonance": {"frequency_THz": 1.2}, "the_guest's_neighbours": [{"to": "4 As", "distance_Å": 2.71, "stretching_constant_eV_per_Å2": 5.0}], "Ga's_neighbours_in_the_pure_crystal": [{"to": "4 As", "distance_Å": 2.46, "stretching_constant_eV_per_Å2": 5.9}], "principal_stiffnesses_against_moving_that_atom_alone_eV_per_Å2": {"Sb": [8.4, 8.4, 8.4], "Ga in the pure crystal": [9.3, 9.3, 9.3]}}}, "structure": {"host": {"cell_in_Å": {"r²SCAN": {"a": 5.672}, "HSE06": {"a": 5.667}, "PBEsol": {"a": 5.683}}, "sites_in_r²SCAN": [["Ga", "4a", 0.0, 0.0, 0.0], ["As", "4c", 0.25, 0.25, 0.25]], "starting_structure": "a measured one from the Crystallography Open Database"}, "the_guest's_place_in_r²SCAN_as_fractions_of_the_cell": [0.0, 0.0, 0.0], "nearby_atoms_in_r²SCAN_in_Å_from_the_guest_with_x_along_a_and_y_in_the_plane_of_a_and_b": [["Sb", 0.0, 0.0, 0.0], ["As", 1.58, 1.58, 1.58], ["As", -1.58, -1.58, 1.58], ["As", -1.58, 1.58, -1.58], ["As", 1.58, -1.58, -1.58], ["Ga", 2.89, 2.89, -0.01], ["Ga", -2.89, -2.89, -0.01], ["Ga", -2.89, -0.01, -2.89], ["Ga", 0.01, 2.89, -2.89], ["Ga", 2.89, -0.01, 2.89], ["Ga", 0.01, -2.89, 2.89], ["Ga", 2.89, -2.89, 0.01], ["Ga", -0.01, -2.89, -2.89], ["Ga", 2.89, 0.01, -2.89], ["Ga", -2.89, 2.89, 0.01], ["Ga", -2.89, 0.01, 2.89], ["Ga", -0.01, 2.89, 2.89]]}, "notes": {"on all the methods": ["These values are for this defect alone, spread at random, with no clusters or precipitates. The higher concentrations may be far more than the crystal can dissolve.", "Spin–orbit coupling is left out.", "In r²SCAN, the added resistivity at 1e20 per cm³ changes by 1.1% without the finest mesh of wavevectors, by relaxation times, and by under 0.1% if the second neighbours' own force constants come from the strain alone.", "The pure crystal's own force constants and scattering rates were calculated once beforehand, in 113 core-hours, which the runs below leave out."], "on r²SCAN": ["Left free, it lost some of the symmetry of r²SCAN's structure in the small supercell, but gained only 17 meV by that. The single k-point lacks that symmetry too and is the likely cause, so it was relaxed again with the symmetry held, and that is the structure used."], "on HSE06": ["Force constants that should be equal differ from their mean by up to 0.46 eV/Å², or 4.2% of a host atom's stiffness, so they are rough.", "Left free, it lost some of the symmetry of r²SCAN's structure in the small supercell, but gained only 8 meV by that. The single k-point lacks that symmetry too and is the likely cause, so it was relaxed again with the symmetry held, and that is the structure used."], "on PBEsol": ["Force constants that should be equal differ from their mean by up to 0.40 eV/Å², or 3.9% of a host atom's stiffness, so they are rough.", "Relaxed with one k-point, it left r²SCAN's structure. So it was relaxed again with 4 symmetric ones, from both structures. The lower result is used, or that from r²SCAN's if they lie within 3 meV. That structure lies within 0.03 Å of r²SCAN's."]}, "run_times": ["r²SCAN relaxation in VASP, 3 runs (64 to 216 atoms): 957 to 1,551 s each on 32 vCPUs (AMD EPYC).", "r²SCAN relaxation in VASP (64 atoms): 92 s on 16 vCPUs (Intel Xeon).", "r²SCAN force constants in VASP, 3 runs (64 atoms): 561 to 2,626 s each on 16 vCPUs (AMD EPYC, Intel Xeon).", "the change in the force constants, and the supercell's stability, 8 runs: 1 to 2 s each on 4 vCPUs (AMD EPYC, Intel Xeon).", "r²SCAN force constants in VASP, 2 runs (216 atoms): 1,483 to 1,997 s each on 32 vCPUs (AMD EPYC).", "the T-matrix, and the Boltzmann equation in phono3py, 3 runs: 293 to 304 s each on 16 vCPUs (AMD EPYC, Intel Xeon).", "the scattering's phase shifts, for any resonances, 3 runs: 68 to 77 s each on 16 vCPUs (Intel Xeon).", "HSE06 relaxation in VASP, 2 runs (64 atoms): 324 to 978 s each on 16 vCPUs (AMD EPYC, Intel Xeon).", "HSE06 force constants in VASP, 2 runs (64 atoms): 1,217 to 1,619 s each on 16 vCPUs (AMD EPYC).", "PBEsol relaxation in VASP, 3 runs (64 atoms): 49 to 287 s each on 16 vCPUs (AMD EPYC).", "PBEsol force constants in VASP, 3 runs (64 atoms): 293 to 457 s each on 16 vCPUs (AMD EPYC, Intel Xeon).", "PBEsol relaxation in VASP, 2 runs (64 atoms): 165 to 501 s each on 32 vCPUs (AMD EPYC, Intel Xeon)."]}